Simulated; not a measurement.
{"formula": "Ba2GeO4", "space_group": "P2_1/m", "property": "band gap under pressure", "method": {"name": "r²SCAN, from cells of slightly less and more volume with the shape and atoms relaxed, at 0 K", "program": "dft", "known_error": "In our tests of r²SCAN on nine mostly stiff crystals without moments, the gap's dE/d ln V was on average 1.0 eV from the measured one and its dE/dP 7 meV per GPa, though a soft crystal's error per GPa can be many times that."}, "notes": ["The remaining notes are on the crystal's structure and ground state.", "The gap in r²SCAN is typically 20 to 30% too narrow, by our tests."], "caution": "The crystal's structure or ground state is in some doubt; see the notes after the results.", "values": {"gap_slope_with_pressure_meV_per_GPa": 117, "gap_slope_with_log_volume_eV": -5.53, "least_direct_gap_slope_with_log_volume_eV": -5.58, "hydrostatic_bulk_modulus_GPa": 47.1}, "structure": {"cell": {"a": 5.906, "b": 6.03, "c": 7.546, "beta": 109.91}, "sites": [["Ba", "2e", 0.1846, 0.25, 0.0219], ["Ba", "2e", 0.3022, 0.25, 0.5712], ["Ge", "2e", 0.7638, 0.25, 0.211], ["O", "2e", 0.5596, 0.25, 0.3355], ["O", "2e", 0.6196, 0.25, 0.9628], ["O", "4f", 0.0413, 0.5193, 0.7292]], "relaxed_in": "r²SCAN", "starting_structure": "a calculated one from the Alexandria database"}, "ground_state": {"method": "r²SCAN", "program": "dft", "energy_above_hull_meV_per_atom": 72, "band_gap_eV": 4.63, "magnetic_order": "none"}, "notes_on_the_results": {"notes": ["With 2% less and more volume (steps of 0.02 in ln V), and the shape and atoms relaxed, the pressure changes by +0.98 and −0.91 GPa, which is a bulk modulus of 47.1 GPa. Each 1% of volume changes a by 0.43%, b by 0.37% and c by 0.08%, and the angles too.", "The r²SCAN gap changes by +110 meV when squeezed and by −111 meV when stretched, so dE/d ln V is −5.53 eV and dE/dP is 117.4 meV per GPa.", "The least direct gap changes by +111 meV when squeezed and by −113 meV when stretched, so its dE/d ln V is −5.58 eV and its dE/dP is 118.4 meV per GPa.", "The remaining notes are on the crystal's structure and ground state.", "The crystal lies 72 meV per atom above another structure of this formula, one from the Materials Project in space group P2_1/c."]}, "run_times": {"this_property": ["r²SCAN relaxation in a fixed cell, 7 runs (14 atoms, 144 k-points): from 12 s (3 steps) to 23 s (5 steps) on 16 vCPUs, summing to 1.9 min.", "r²SCAN single point with band energies, 2 runs (14 atoms, 36 k-points, bands at 48 k-points): 16 to 17 s each on 4 vCPUs (AMD EPYC).", "r²SCAN single point with band energies (14 atoms, 36 k-points, bands at 64 k-points): 7 s on 16 vCPUs (AMD EPYC).", "Together these used 34 vCPU-minutes."]}}